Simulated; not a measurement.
{"formula": "Y5In", "space_group": "Cmmm", "property": "a calculation that gave no result", "of": {"calculation": "the spins' linear response", "settings": {"transition": "Néel", "functional": "r2SCAN"}}, "method": {"name": "the spins' linear response, for the crystal as relaxed in r²SCAN", "program": "dft"}, "caution": "The crystal's structure or ground state is in some doubt; see the notes after the results.", "structure": {"cell": {"a": 4.921, "b": 15.228, "c": 4.895}, "sites": [["Y", "2a", 0, 0, 0], ["Y", "4i", 0, 0.3332, 0], ["Y", "4j", 0, 0.1586, 0.5], ["In", "2c", 0.5, 0, 0.5]], "relaxed_in": "r²SCAN", "starting_structure": "a calculated one from the Alexandria database"}, "ground_state": {"method": "r²SCAN", "program": "dft", "energy_above_hull_meV_per_atom": 66, "magnetic_order": "antiferromagnetic", "kind_of_order_is_decided_in_this_method": false}, "notes_on_the_results": {"notes": ["The calculation in r²SCAN gave no ordering temperature. The response couldn't be completed, as happens where a moment dies on the finer mesh or the state is unstable, so there are no values.", "The remaining notes are on the crystal's structure and ground state.", "The magnetic order is undecided, since the lowest states are too close to rank with confidence. DFT often gives a metal weak moments that the real one lacks, so this one's may not be real."]}, "run_times": {"this_calculation": ["r²SCAN single point (12 atoms, 48 k-points, spin-polarised, light settings): 28 s on 4 vCPUs (AMD EPYC).", "r²SCAN single point with exchange couplings, stopped by an error (12 atoms, 300 k-points, spin-polarised): 85 s on 16 vCPUs (AMD EPYC).", "Together these used 25 vCPU-minutes."]}}